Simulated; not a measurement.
{"formula": "TlAgTeO3", "space_group": "Iba2", "property": "one free layer's structure and bands, and the energy to peel it off the crystal", "method": {"name": "r²SCAN+rVV10, with HSE06 for the gap that is marked so", "program": "dft", "known_error": "In our tests its exfoliation energies lay within the wide scatter of measurements for three crystals and 35% under the one measurement for a fourth, the gaps of 11 monolayers were on average a fifth narrower than tunnelling spectra give on a substrate (which itself narrows them), and the ionisation energies of three dichalcogenides were within 0.15 eV of the usual values on a substrate, so that with the narrow gaps their affinities came out 0.4 to 0.6 eV too large, while wide-gap BN's ionisation energy was 1.5 eV too small. Those tests were all without HSE06."}, "notes": ["X lies along the layer's a, and Y along its b.", "Here k is in the reciprocal vectors of the layer's cell.", "The layer's other figures leave out spin–orbit coupling.", "The layer was relaxed with about 14 Å of vacuum between its images, keeping its symmetry, and wasn't tested for distortions or unstable vibrations. Its cell is converged to about 0.3% by its stress, with any steps made between relaxations in fixed cells.", "The space group and the ground state are the bulk crystal's, as are the sizes of the errors in the later notes, though their warnings about the method hold for the layer too.", "The remaining notes are on the crystal's structure and ground state.", "r²SCAN+rVV10 puts Cu's and Ag's filled d levels too high, so such a compound's gap is typically 0.8 to 1.5 eV too narrow, and can close.", "With spin–orbit coupling a gap in r²SCAN+rVV10 is usually too narrow, so it needn't be nearer the real one than the gap without."], "caution": "Some of these results are doubtful; see the notes after them.", "values": {"exfoliation_energy_meV_per_Å2": 29.5, "exfoliation_energy_meV_per_atom": 69, "layer_band_gap_eV": 2.8, "layer_gap_is_direct": null, "layer_least_direct_gap_eV": 2.83, "layer_least_direct_gap_at": "a point 0.8 of the way from Γ to X", "layer_band_gap_hse06_eV": 3.72, "layer_band_gap_with_spin_orbit_eV": 2.63, "layer_ionisation_energy_eV": 5.12, "layer_electron_affinity_eV": 2.31, "layer_magnetic_order": "none", "layer_thickness_between_outermost_nuclei_Å": 4.57, "layer_strain_when_freed_percent": {"least": -0.7, "greatest": 1.1}, "layer_spacing_in_the_crystal_Å": 7.44, "shortest_contact_between_layers_Å": 3.0}, "structure": {"free_layer": {"layer_group_in_its_standard_setting": "pb2_1a", "cell": {"a": 5.089, "b": 11.046, "gamma": 90.0}, "columns": ["element", "x", "y", "height_Å"], "atoms": [["Tl", 0.0258, 0.1317, -2.285], ["Tl", 0.5258, 0.3683, -2.285], ["Tl", 0.0258, 0.6317, 2.285], ["Tl", 0.5258, 0.8683, 2.285], ["Ag", 0.0436, 0.3644, -0.136], ["Ag", 0.5436, 0.1356, -0.136], ["Ag", 0.0436, 0.8644, 0.136], ["Ag", 0.5436, 0.6356, 0.136], ["Te", 0.0651, 0.6139, -2.204], ["Te", 0.5651, 0.8861, -2.204], ["Te", 0.0651, 0.1139, 2.204], ["Te", 0.5651, 0.3861, 2.204], ["O", 0.4877, 0.0523, -2.185], ["O", 0.9877, 0.4477, -2.185], ["O", 0.4323, 0.5992, -2.135], ["O", 0.9323, 0.9008, -2.135], ["O", 0.0137, 0.6457, -0.381], ["O", 0.5137, 0.8543, -0.381], ["O", 0.0137, 0.1457, 0.381], ["O", 0.5137, 0.3543, 0.381], ["O", 0.4323, 0.0992, 2.135], ["O", 0.9323, 0.4008, 2.135], ["O", 0.4877, 0.5523, 2.185], ["O", 0.9877, 0.9477, 2.185]], "relaxed_in": "r²SCAN+rVV10"}, "bulk_crystal": {"cell": {"a": 11.119, "b": 14.885, "c": 5.036}, "sites": [["Tl", "8c", 0.1172, 0.0915, 0], ["Ag", "8c", 0.1138, 0.2385, 0.4719], ["Te", "8c", 0.133, 0.3961, 0.9539], ["O", "8c", 0.1082, 0.2721, -0.0046], ["O", "8c", 0.1532, 0.3941, 0.5825], ["O", "8c", 0.2019, 0.0995, 0.536]], "relaxed_in": "r²SCAN+rVV10", "starting_structure": "a calculated one from the Materials Project"}}, "ground_state": {"method": "r²SCAN+rVV10", "program": "dft", "energy_above_hull_meV_per_atom": 50, "magnetic_order": "none"}, "notes_on_the_results": {"notes": ["The layer's gap comes out indirect, with its valence top at a point near k = (0.47, 0.22) and its conduction bottom at a point 0.8 of the way from Γ to X, but by under 0.1 eV, too little for the method to settle.", "In HSE06, by the DFT code, at the same positions and without spin–orbit coupling, the layer's gap is 3.72 eV, direct or nearly so. The crystal's gap in HSE06 is 3.28 eV.", "In the DFT code's r²SCAN+rVV10, the layer's gap is 2.63 eV with spin–orbit coupling and 2.80 eV without. The edges weren't searched for, so the gap with it may be narrower.", "The shortest contact between the crystal's layers is Tl–O, which may be partly a chemical bond, unlike those in the van der Waals crystals of our tests.", "The remaining notes are on the crystal's structure and ground state.", "The ground state's band edges weren't searched for again with spin–orbit coupling, so its gap with that may be too wide."]}, "run_times": {"this_property": ["r²SCAN+rVV10 single point, 6 runs (24 atoms): from 23 s (8 k-points, cell with vacuum) to 42 s (40 k-points) on 4 vCPUs (AMD EPYC), summing to 3.3 min.", "r²SCAN+rVV10 single point, 4 runs (24 atoms, 40 k-points): 12 to 17 s each on 16 vCPUs (AMD EPYC), summing to 59 s.", "r²SCAN+rVV10 relaxation in a fixed cell, 4 runs (24 atoms, 10 k-points, cell with vacuum): from 16 s (5 steps) to 25 s (6 steps) on 16 vCPUs (AMD EPYC), summing to 80 s.", "r²SCAN+rVV10 single point with band energies, 8 runs (24 atoms, 10 k-points, cell with vacuum): from 18 s (bands at 8 k-points) to 39 s (bands at 39 k-points) on 16 vCPUs (AMD EPYC), summing to 3.4 min.", "HSE06 single point with band energies (24 atoms, 6 k-points, bands at 3 k-points, cell with vacuum): 36 s on 32 vCPUs (AMD EPYC).", "HSE06 single point with band energies (24 atoms, 24 k-points, bands at 5 k-points): 67 s on 16 vCPUs (AMD EPYC).", "r²SCAN+rVV10+SOC single point with band energies (24 atoms, 8 k-points, bands at 15 k-points, cell with vacuum): 65 s on 16 vCPUs (AMD EPYC).", "Together these used 2.7 vCPU-hours."]}}